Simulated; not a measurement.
{"material": "amorphous Si₅₆Mg₃₉Ti₅ oxide", "nominal_atomic_percent": {"Mg": 14.94, "O": 61.69, "Si": 21.46, "Ti": 1.92}, "how_its_cells_were_made": "The learned potential PET-MAD-S 1.6 cooled 6 melts of about 100 atoms (starting temperature 3300 to 4000 K) at 73 to 88 K/ps, with its pressure corrected to DFT's, to 45% of their starting temperature, and then to 300 K in a few ps. VASP, in r²SCAN+rVV10 without spin, then relaxed each glass's atoms and volume at 0 K. Springs kept the hot anions from pairing. So fast a quench leaves more disorder than a real glass has, and the composition may really crystallise or unmix.", "cell": "Number 4 of 6. One cell's values scatter about the glass's.", "atoms_in_the_cell": {"Mg": 15, "O": 63, "Si": 22, "Ti": 2}, "structure": {"method": "A learned potential's quench, last relaxed in r²SCAN+rVV10 by our DFT code.", "cubic_cell_side_angstrom": 11.076, "positions_angstrom": {"Mg": [[2.77, 1.68, 5.86], [10.83, 7.17, 6.96], [1.61, 10.9, 2.74], [8.09, 4.3, 2.0], [9.31, 5.73, 4.36], [9.68, 8.36, 9.84], [4.12, 1.63, 2.71], [10.41, 0.35, 1.06], [5.5, 2.52, 5.06], [10.27, 3.55, 10.95], [7.73, 10.52, 10.69], [6.1, 6.99, 2.9], [7.29, 4.53, 7.12], [0.96, 6.55, 10.1], [4.01, 6.76, 0.36]], "O": [[4.79, 6.37, 9.79], [8.18, 10.45, 1.54], [8.26, 3.42, 0.15], [10.79, 7.02, 4.94], [5.03, 7.96, 1.6], [2.27, 9.59, 9.19], [2.13, 6.07, 0.48], [7.19, 3.08, 5.71], [3.98, 1.28, 11.06], [8.7, 1.37, 4.21], [8.34, 10.85, 6.93], [10.71, 0.53, 7.93], [3.95, 5.06, 7.62], [6.02, 3.53, 8.46], [6.11, 6.31, 7.4], [8.82, 3.91, 3.82], [10.56, 5.28, 10.19], [1.38, 4.22, 2.35], [8.42, 4.47, 8.74], [9.75, 2.85, 6.12], [7.28, 8.47, 6.59], [4.75, 0.8, 4.45], [9.2, 5.9, 2.33], [1.92, 9.17, 6.62], [7.82, 8.02, 2.65], [3.76, 5.58, 2.3], [1.22, 10.66, 0.64], [9.64, 0.23, 10.38], [5.44, 10.26, 0.33], [3.86, 10.32, 2.49], [1.54, 6.68, 3.05], [10.63, 11.06, 5.43], [2.18, 0.15, 4.85], [8.46, 1.83, 8.71], [8.03, 9.34, 9.13], [9.91, 9.1, 7.23], [3.06, 8.84, 0.39], [10.8, 2.58, 9.29], [4.66, 3.36, 3.44], [1.99, 3.01, 0.16], [8.9, 7.74, 0.32], [6.62, 1.23, 10.38], [8.76, 9.92, 4.07], [5.96, 6.99, 4.77], [8.14, 5.98, 5.94], [2.2, 1.71, 2.48], [1.33, 7.23, 8.24], [3.96, 9.33, 4.9], [9.51, 6.97, 8.48], [4.49, 3.7, 0.7], [1.45, 2.79, 6.67], [10.77, 4.99, 7.57], [1.39, 9.01, 4.02], [0.47, 8.39, 10.58], [3.57, 3.07, 9.23], [4.3, 2.62, 6.63], [10.78, 0.16, 2.91], [3.87, 7.8, 7.79], [5.81, 1.37, 1.86], [10.87, 2.35, 1.27], [6.22, 9.82, 3.46], [6.28, 5.11, 2.15], [10.49, 8.15, 2.51]], "Si": [[9.73, 0.13, 4.08], [9.72, 5.43, 8.81], [0.46, 7.69, 3.67], [4.86, 4.36, 2.2], [6.85, 6.98, 6.06], [7.73, 9.66, 2.85], [4.45, 3.55, 7.95], [9.9, 1.23, 9.17], [3.51, 2.81, 10.8], [4.79, 10.35, 3.94], [8.61, 2.81, 4.96], [2.12, 5.61, 2.02], [4.66, 6.42, 8.22], [5.51, 0.86, 0.42], [4.39, 9.36, 1.21], [9.17, 7.42, 1.82], [9.97, 10.71, 6.82], [1.67, 9.46, 10.74], [2.38, 8.43, 8.02], [2.37, 9.67, 5.17], [8.2, 9.32, 7.55], [1.31, 2.74, 1.64]], "Ti": [[11.03, 3.16, 7.37], [7.43, 2.92, 9.69]]}}, "density": {"method": "The volume that VASP's r²SCAN+rVV10 gave after the learned potential's quench.", "known_error": "It was 4% from the measured density (root mean square) in 45 oxide glasses and dense films.", "g_per_cm3": 2.55}, "thermal_conductivity": {"method": "Calculated by the harmonic theory of Allen and Feldman, in r²SCAN+rVV10 without spin, by our plane-wave PAW DFT code. That relaxed the cell's atoms again at its volume, to 0.003 eV/Å, and found its force constants by perturbation theory, at 500 eV and Γ. They were interpolated to 4×4×4 wavevectors, with the long-ranged forces of the Born charges. A mode's diffusivity sums its couplings to the others by the heat flux, and we gave that sum's delta function a Gaussian's standard deviation of 1.4 meV, which is four spacings of the lower half of the modes. The modes have Bose–Einstein statistics, and the structure is frozen at every temperature. Anharmonicity, the long free paths of sound waves, any electrons' heat and a film's interfaces are left out.", "known_error": "It usually reads low, and it failed its check on films. For about 55 bulk oxide glasses at room temperature, it gave a median 0.8 of the measured value, and 0.65 to 1.1 for eight in ten. About a quarter of those were measured as diffusivities, which we multiplied by our own heat capacities. For 19 oxide and nitride films the median was 0.8 too, but that range was 0.5 to 1.6, and it predicted the changes between one laboratory's films no better than assuming none. In–Zn and In–Ga–Zn oxides read 0.45 to 0.75, and no oxide of Hf or Zr could be checked. Other temperatures are nearly unchecked, and the cold values can be much lower still, as Si₃N₄'s was at 100 K.", "at_300_k_w_per_m_k": 0.981, "along_x_y_and_z_at_300_k_w_per_m_k": [0.894, 1.04, 1.01], "by_temperature_w_per_m_k": {"100 K": 0.476, "150 K": 0.678, "200 K": 0.816, "250 K": 0.912, "300 K": 0.981, "400 K": 1.07, "500 K": 1.13, "600 K": 1.16}}, "dielectric_response": {"method": "Perturbation theory in r²SCAN+rVV10 by our DFT code, on a shifted 2×2×2 mesh, with the ions' part from the harmonic modes at Γ. One soft mode can dominate that part in a cell.", "known_error": "These weren't themselves checked against measurements. In 356 oxide cells both constants were a median 2% above those of a method in VASP, whose static constant erred by about 25% against measured oxides. That one was 1.6 to 1.8 times too high for five of nine films with much La or Zr, and only 0.4 to 0.6 of the four highest measured constants, those of Nb₂O₅, SrTa₂O₆, LaLuO₃ and a bismuth borate.", "electronic_dielectric_constant": 2.46, "static_dielectric_constant": 6.68, "mean_born_charges_e": {"Mg": 2.03, "O": -1.68, "Si": 3.1, "Ti": 3.69}}, "run_times": ["r²SCAN+rVV10 relaxation, perturbation theory with a field and Allen–Feldman sums in our DFT code (102 atoms): 421 s on 16 vCPUs (AMD EPYC)."]}